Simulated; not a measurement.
{"formula": "ZrFe2", "space_group": "Fd-3m", "property": "a first look at the mean thermal expansion and, from orthorhombic up, each axis's", "method": {"name": "quasi-harmonic phonons in a learned potential, starting from the crystal as relaxed in r²SCAN", "program": "the learned potential PET-OMat", "settings": {"potential": "PET-OMat"}, "run_in": "PET-OMat", "by_quantity": ["Grüneisen parameter, linear thermal expansion: PET-OMat, quasi-harmonic to first order, on a structure that the potential relaxed and DFT didn't, at 300 K", "heat capacity: PET-OMat, quasi-harmonic to first order, at constant pressure, on a structure that the potential relaxed and DFT didn't, at 300 K", "mean linear thermal expansion: PET-OMat, quasi-harmonic to first order, on a structure that the potential relaxed and DFT didn't"], "in_general": "The potential, not DFT, relaxes the crystal, whose phonons are calculated with it pulled and pushed. Grüneisen's relation gives the expansion, at the volume of 0 K. A potential's phonons can change erratically with strain. Which axis expands most is often wrong. The potential gives the forces and stresses. Our own scripts relax the crystal and take its compliance and force constants by finite differences, phonopy interpolates those, and the scripts sum over the modes.", "caveats": ["This first-order formula was chosen here over the full quasi-harmonic one because it matched measured expansions better, and this crystal may have been among those compared."]}, "notes": ["Thermal expansion, quasi-harmonic to first order, in the learned potential PET-OMat, which learned PBE. The potential itself relaxed the crystal, to 14.48 Å³ per atom, and every value here is for that structure, which DFT didn't relax. The phonons are on a dense mesh, with the crystal pulled and pushed a little. It leaves out electrons, spins, defects, melting and other changes of phase, and any anharmonicity beyond the modes' shift with strain. PET-OMat takes no spins as input, and learned mostly from parallel ones."], "caution": "Some of these results are doubtful; see the notes after them.", "structure": {"origin_choice": 2, "cell": {"a": 7.101}, "sites": [["Zr", "8a", 0.125, 0.125, 0.125], ["Fe", "16d", 0.5, 0.5, 0.5]], "relaxed_in": "r²SCAN", "starting_structure": "a measured one from the Crystallography Open Database"}, "values": {"mean_linear_thermal_expansion_at_300_K_by_a_learned_potential_in_10⁻⁶/K": 9.9, "mean_linear_thermal_expansion_from_300_to_1000_K_by_a_learned_potential_in_10⁻⁶/K": 10.4, "mean_Grüneisen_parameter_at_300_K_by_a_learned_potential": 1.4, "thermal_pressure_coefficient_at_300_K_by_a_learned_potential_in_MPa/K": 3.72, "Reuss_bulk_modulus_at_300_K_by_a_learned_potential_in_GPa": null, "heat_capacity_at_constant_pressure_at_300_K_by_a_learned_potential_in_J/(K·mol_of_atoms)": 23.6, "thermal_expansion_along_a_at_300_K_by_a_learned_potential_in_10⁻⁶/K": 9.9, "thermal_expansion_along_b_at_300_K_by_a_learned_potential_in_10⁻⁶/K": 9.9, "thermal_expansion_along_c_at_300_K_by_a_learned_potential_in_10⁻⁶/K": 9.9}, "notes_on_the_results": {"notes": ["At 300 K the mean linear coefficient is 9.9 × 10⁻⁶/K. The mean coefficient is 5.8 at 100 K, 9.0 at 200 K, 10.2 at 400 K, 10.4 at 500 K, 10.5 at 700 K, 10.6 at 1000 K and 10.6 at 1300 K, and averages 10.4 from 300 to 1000 K. The modes and the stiffness are kept as at 0 K, so a real crystal's coefficient usually rises further when hot.", "At 300 K the coefficient is the mean Grüneisen parameter, 1.40, times the heat capacity, 2.66 J/(K cm³), over three times the bulk modulus, 125.7 GPa by Reuss's bound, all at the volume that zero-point motion gives at 0 K. The first two multiply to the thermal pressure coefficient, by which the pressure rises at fixed volume: 3.72 MPa/K.", "The lowest third of the modes, at 124 cm⁻¹ on average and with 57% of their kinetic energy on Zr, have a Grüneisen parameter of 1.03, and add 2.5 × 10⁻⁶/K to the mean coefficient. For the middle third (184 cm⁻¹, 69% on Fe) those are 1.35 and 3.2, and for the highest (242 cm⁻¹, 88% on Fe) 1.85 and 4.2.", "Zero-point motion changes the static crystal's volume by +0.46%, and warming to 300 K by a further +0.58%. The bulk modulus, 119.9 GPa in the static crystal, rises with that, where a crystal's usually falls. So the 133.0 GPa that it comes to when warm isn't counted as a result, and the coefficients, which are divided by it, are less sure. The heat capacity at 300 K is 23.3 J/(K·mol of atoms) at constant volume, and 23.6 at constant pressure."]}, "run_times": {"this_calculation": ["The learned potential PET-OMat, relaxation (6 atoms): 9 s on 4 vCPUs (Intel Xeon).", "The learned potential PET-OMat, relaxation, and quasi-harmonic phonons in supercells (6-atom unit cell): 36 s on 4 vCPUs (Intel Xeon).", "Together these used 3.0 vCPU-minutes."]}}